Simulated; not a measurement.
{"series": "HF splitting across the bonds of borosilicate glass with four B to 15 Si", "what_changes": "the bond", "about": "These values are gathered from the members' own records, and the series may have further members that aren't given here. A pair of members is compared in the methods that have both. The methods disagree on it if two put it in opposite orders, each by more than any stated margin, and it's otherwise too close to tell if one is within that margin. Signs are counted likewise. A percentage is null where the mean size is within the margin. Agreement between methods doesn't show that they're right.", "quantities": [{"quantity": "the lowest top over the free gas, in eV", "methods_and_checks": ["Plane-wave PAW DFT in VASP 6.6.1, at Γ, in periodic amorphous cells with no surface, which a learned potential quenched or annealed and DFT relaxed. The learned potential PET-MAD searched the bonds, and r²SCAN+rVV10 repeated a few. The other methods are single points at its structures. A molecule H–Y splits across a bond M–X, to give M–Y and X–H. It reacts, with no second one to help it, and energies have no zero-point term. A top is a path's highest saddle, and its barrier counts from the lowest minimum found before it, inside the film. A lowest value is among the few bonds that DFT repeated, and a typical one is a mean over about three near the potential's median. Energies over the free gas include the strain of making room in a cell of fixed volume, which a surface would spare, and which can outweigh the bonds' own energies in a dense film or for a large molecule. At a metal, Y usually ends among several cations, of which M is only one and needn't be the nearest, so a film's different bonds can give much the same products. In a silicate X may have no second Si, so that the reaction there cuts no bridge between two Si. These reactions missed our thin check against measurements: the lowest energies of reaction were about 1.1 eV (530%) too low, the measured ones lay between our lowest and typical ones, and one of three orders was wrong. In small molecules all four functionals put such tops about 0.2 eV (15%) under CCSD(T)'s, so their agreement doesn't bound the error. A typical value is also unsure by about 0.2 eV (11 to 27%), from the choice of bonds. In films with a metal, a harder search moved values by up to 0.4 eV (about half their size), and a large molecule's typical ones by far more."], "members": [{"member": "B–O", "r²SCAN+rVV10": 0.29, "r²SCAN": 0.43, "rev-vdW-DF2": 0.34, "PBE0-D3(BJ)": 0.44}, {"member": "Si–O", "r²SCAN+rVV10": 0.54, "r²SCAN": 0.69, "rev-vdW-DF2": 0.6, "PBE0-D3(BJ)": 0.7}], "agreement": {"margin": 0.1, "all methods": {"on_each_member's_sign": {"agree": 2, "disagree": 0}, "on_each_pair's_order": {"agree": 1, "disagree": 0}}, "r²SCAN against r²SCAN+rVV10": {"on_each_member's_sign": {"agree": 2, "disagree": 0}, "on_each_pair's_order": {"agree": 1, "disagree": 0}, "mean_difference": 0.145, "mean_absolute_difference_as_percent_of_the_mean_size": 34.9, "mean_absolute_difference_in_changes_between_members_as_percent_of_their_mean_size": 4.0}, "rev-vdW-DF2 against r²SCAN+rVV10": {"on_each_member's_sign": {"agree": 2, "disagree": 0}, "on_each_pair's_order": {"agree": 1, "disagree": 0}, "mean_difference": 0.055, "mean_absolute_difference_as_percent_of_the_mean_size": 13.3, "mean_absolute_difference_in_changes_between_members_as_percent_of_their_mean_size": 4.0}, "PBE0-D3(BJ) against r²SCAN+rVV10": {"on_each_member's_sign": {"agree": 2, "disagree": 0}, "on_each_pair's_order": {"agree": 1, "disagree": 0}, "mean_difference": 0.155, "mean_absolute_difference_as_percent_of_the_mean_size": 37.3, "mean_absolute_difference_in_changes_between_members_as_percent_of_their_mean_size": 4.0}}}, {"quantity": "the barrier at the bond with the lowest top, in eV", "methods_and_checks": ["Plane-wave PAW DFT in VASP 6.6.1, at Γ, in periodic amorphous cells with no surface, which a learned potential quenched or annealed and DFT relaxed. The learned potential PET-MAD searched the bonds, and r²SCAN+rVV10 repeated a few. The other methods are single points at its structures. A molecule H–Y splits across a bond M–X, to give M–Y and X–H. It reacts, with no second one to help it, and energies have no zero-point term. A top is a path's highest saddle, and its barrier counts from the lowest minimum found before it, inside the film. A lowest value is among the few bonds that DFT repeated, and a typical one is a mean over about three near the potential's median. Energies over the free gas include the strain of making room in a cell of fixed volume, which a surface would spare, and which can outweigh the bonds' own energies in a dense film or for a large molecule. At a metal, Y usually ends among several cations, of which M is only one and needn't be the nearest, so a film's different bonds can give much the same products. In a silicate X may have no second Si, so that the reaction there cuts no bridge between two Si. These reactions missed our thin check against measurements: the lowest energies of reaction were about 1.1 eV (530%) too low, the measured ones lay between our lowest and typical ones, and one of three orders was wrong. In small molecules all four functionals put such tops about 0.2 eV (15%) under CCSD(T)'s, so their agreement doesn't bound the error. A typical value is also unsure by about 0.2 eV (11 to 27%), from the choice of bonds. In films with a metal, a harder search moved values by up to 0.4 eV (about half their size), and a large molecule's typical ones by far more."], "members": [{"member": "B–O", "r²SCAN+rVV10": 0.88, "r²SCAN": 0.88, "rev-vdW-DF2": 0.82, "PBE0-D3(BJ)": 0.89}, {"member": "Si–O", "r²SCAN+rVV10": 1.1, "r²SCAN": 1.11, "rev-vdW-DF2": 1.08, "PBE0-D3(BJ)": 1.15}], "agreement": {"margin": 0.1, "all methods": {"on_each_member's_sign": {"agree": 2, "disagree": 0}, "on_each_pair's_order": {"agree": 1, "disagree": 0}}, "r²SCAN against r²SCAN+rVV10": {"on_each_member's_sign": {"agree": 2, "disagree": 0}, "on_each_pair's_order": {"agree": 1, "disagree": 0}, "mean_difference": 0.005, "mean_absolute_difference_as_percent_of_the_mean_size": 0.5, "mean_absolute_difference_in_changes_between_members_as_percent_of_their_mean_size": 4.5}, "rev-vdW-DF2 against r²SCAN+rVV10": {"on_each_member's_sign": {"agree": 2, "disagree": 0}, "on_each_pair's_order": {"agree": 1, "disagree": 0}, "mean_difference": -0.04, "mean_absolute_difference_as_percent_of_the_mean_size": 4.0, "mean_absolute_difference_in_changes_between_members_as_percent_of_their_mean_size": 18.2}, "PBE0-D3(BJ) against r²SCAN+rVV10": {"on_each_member's_sign": {"agree": 2, "disagree": 0}, "on_each_pair's_order": {"agree": 1, "disagree": 0}, "mean_difference": 0.03, "mean_absolute_difference_as_percent_of_the_mean_size": 3.0, "mean_absolute_difference_in_changes_between_members_as_percent_of_their_mean_size": 18.2}}}, {"quantity": "the lowest energy of reaction, in eV", "methods_and_checks": ["Plane-wave PAW DFT in VASP 6.6.1, at Γ, in periodic amorphous cells with no surface, which a learned potential quenched or annealed and DFT relaxed. The learned potential PET-MAD searched the bonds, and r²SCAN+rVV10 repeated a few. The other methods are single points at its structures. A molecule H–Y splits across a bond M–X, to give M–Y and X–H. It reacts, with no second one to help it, and energies have no zero-point term. A top is a path's highest saddle, and its barrier counts from the lowest minimum found before it, inside the film. A lowest value is among the few bonds that DFT repeated, and a typical one is a mean over about three near the potential's median. Energies over the free gas include the strain of making room in a cell of fixed volume, which a surface would spare, and which can outweigh the bonds' own energies in a dense film or for a large molecule. At a metal, Y usually ends among several cations, of which M is only one and needn't be the nearest, so a film's different bonds can give much the same products. In a silicate X may have no second Si, so that the reaction there cuts no bridge between two Si. These reactions missed our thin check against measurements: the lowest energies of reaction were about 1.1 eV (530%) too low, the measured ones lay between our lowest and typical ones, and one of three orders was wrong. In small molecules all four functionals put such tops about 0.2 eV (15%) under CCSD(T)'s, so their agreement doesn't bound the error. A typical value is also unsure by about 0.2 eV (11 to 27%), from the choice of bonds. In films with a metal, a harder search moved values by up to 0.4 eV (about half their size), and a large molecule's typical ones by far more."], "members": [{"member": "B–O", "r²SCAN+rVV10": -1.04, "r²SCAN": -0.91, "rev-vdW-DF2": -0.93, "PBE0-D3(BJ)": -0.92}, {"member": "Si–O", "r²SCAN+rVV10": -1.05, "r²SCAN": -0.92, "rev-vdW-DF2": -0.8, "PBE0-D3(BJ)": -0.93}], "agreement": {"margin": 0.1, "all methods": {"on_each_member's_sign": {"agree": 2, "disagree": 0}, "on_each_pair's_order": {"agree": 0, "disagree": 0, "too_close_to_tell": 1}}, "r²SCAN against r²SCAN+rVV10": {"on_each_member's_sign": {"agree": 2, "disagree": 0}, "on_each_pair's_order": {"agree": 0, "disagree": 0, "too_close_to_tell": 1}, "mean_difference": 0.13, "mean_absolute_difference_as_percent_of_the_mean_size": 12.4, "mean_absolute_difference_in_changes_between_members_as_percent_of_their_mean_size": null}, "rev-vdW-DF2 against r²SCAN+rVV10": {"on_each_member's_sign": {"agree": 2, "disagree": 0}, "on_each_pair's_order": {"agree": 0, "disagree": 0, "too_close_to_tell": 1}, "mean_difference": 0.18, "mean_absolute_difference_as_percent_of_the_mean_size": 17.2, "mean_absolute_difference_in_changes_between_members_as_percent_of_their_mean_size": null}, "PBE0-D3(BJ) against r²SCAN+rVV10": {"on_each_member's_sign": {"agree": 2, "disagree": 0}, "on_each_pair's_order": {"agree": 0, "disagree": 0, "too_close_to_tell": 1}, "mean_difference": 0.12, "mean_absolute_difference_as_percent_of_the_mean_size": 11.5, "mean_absolute_difference_in_changes_between_members_as_percent_of_their_mean_size": null}}}, {"quantity": "a typical top over the free gas, in eV", "methods_and_checks": ["Plane-wave PAW DFT in VASP 6.6.1, at Γ, in periodic amorphous cells with no surface, which a learned potential quenched or annealed and DFT relaxed. The learned potential PET-MAD searched the bonds, and r²SCAN+rVV10 repeated a few. The other methods are single points at its structures. A molecule H–Y splits across a bond M–X, to give M–Y and X–H. It reacts, with no second one to help it, and energies have no zero-point term. A top is a path's highest saddle, and its barrier counts from the lowest minimum found before it, inside the film. A lowest value is among the few bonds that DFT repeated, and a typical one is a mean over about three near the potential's median. Energies over the free gas include the strain of making room in a cell of fixed volume, which a surface would spare, and which can outweigh the bonds' own energies in a dense film or for a large molecule. At a metal, Y usually ends among several cations, of which M is only one and needn't be the nearest, so a film's different bonds can give much the same products. In a silicate X may have no second Si, so that the reaction there cuts no bridge between two Si. These reactions missed our thin check against measurements: the lowest energies of reaction were about 1.1 eV (530%) too low, the measured ones lay between our lowest and typical ones, and one of three orders was wrong. In small molecules all four functionals put such tops about 0.2 eV (15%) under CCSD(T)'s, so their agreement doesn't bound the error. A typical value is also unsure by about 0.2 eV (11 to 27%), from the choice of bonds. In films with a metal, a harder search moved values by up to 0.4 eV (about half their size), and a large molecule's typical ones by far more."], "members": [{"member": "B–O", "note": "It's over 3 bonds. M and X stay bonded at 2 of them.", "r²SCAN+rVV10": 0.63, "r²SCAN": 0.77, "rev-vdW-DF2": 0.67, "PBE0-D3(BJ)": 0.79}, {"member": "Si–O", "note": "It's over 3 bonds.", "r²SCAN+rVV10": 0.93, "r²SCAN": 1.08, "rev-vdW-DF2": 0.97, "PBE0-D3(BJ)": 1.11}], "agreement": {"margin": 0.1, "all methods": {"on_each_member's_sign": {"agree": 2, "disagree": 0}, "on_each_pair's_order": {"agree": 1, "disagree": 0}}, "r²SCAN against r²SCAN+rVV10": {"on_each_member's_sign": {"agree": 2, "disagree": 0}, "on_each_pair's_order": {"agree": 1, "disagree": 0}, "mean_difference": 0.145, "mean_absolute_difference_as_percent_of_the_mean_size": 18.6, "mean_absolute_difference_in_changes_between_members_as_percent_of_their_mean_size": 3.3}, "rev-vdW-DF2 against r²SCAN+rVV10": {"on_each_member's_sign": {"agree": 2, "disagree": 0}, "on_each_pair's_order": {"agree": 1, "disagree": 0}, "mean_difference": 0.04, "mean_absolute_difference_as_percent_of_the_mean_size": 5.1, "mean_absolute_difference_in_changes_between_members_as_percent_of_their_mean_size": 0.0}, "PBE0-D3(BJ) against r²SCAN+rVV10": {"on_each_member's_sign": {"agree": 2, "disagree": 0}, "on_each_pair's_order": {"agree": 1, "disagree": 0}, "mean_difference": 0.17, "mean_absolute_difference_as_percent_of_the_mean_size": 21.8, "mean_absolute_difference_in_changes_between_members_as_percent_of_their_mean_size": 6.7}}}, {"quantity": "a typical barrier, in eV", "methods_and_checks": ["Plane-wave PAW DFT in VASP 6.6.1, at Γ, in periodic amorphous cells with no surface, which a learned potential quenched or annealed and DFT relaxed. The learned potential PET-MAD searched the bonds, and r²SCAN+rVV10 repeated a few. The other methods are single points at its structures. A molecule H–Y splits across a bond M–X, to give M–Y and X–H. It reacts, with no second one to help it, and energies have no zero-point term. A top is a path's highest saddle, and its barrier counts from the lowest minimum found before it, inside the film. A lowest value is among the few bonds that DFT repeated, and a typical one is a mean over about three near the potential's median. Energies over the free gas include the strain of making room in a cell of fixed volume, which a surface would spare, and which can outweigh the bonds' own energies in a dense film or for a large molecule. At a metal, Y usually ends among several cations, of which M is only one and needn't be the nearest, so a film's different bonds can give much the same products. In a silicate X may have no second Si, so that the reaction there cuts no bridge between two Si. These reactions missed our thin check against measurements: the lowest energies of reaction were about 1.1 eV (530%) too low, the measured ones lay between our lowest and typical ones, and one of three orders was wrong. In small molecules all four functionals put such tops about 0.2 eV (15%) under CCSD(T)'s, so their agreement doesn't bound the error. A typical value is also unsure by about 0.2 eV (11 to 27%), from the choice of bonds. In films with a metal, a harder search moved values by up to 0.4 eV (about half their size), and a large molecule's typical ones by far more."], "members": [{"member": "B–O", "note": "It's over 3 bonds. M and X stay bonded at 2 of them.", "r²SCAN+rVV10": 1.08, "r²SCAN": 1.09, "rev-vdW-DF2": 1.04, "PBE0-D3(BJ)": 1.13}, {"member": "Si–O", "note": "It's over 3 bonds.", "r²SCAN+rVV10": 1.36, "r²SCAN": 1.38, "rev-vdW-DF2": 1.32, "PBE0-D3(BJ)": 1.45}], "agreement": {"margin": 0.1, "all methods": {"on_each_member's_sign": {"agree": 2, "disagree": 0}, "on_each_pair's_order": {"agree": 1, "disagree": 0}}, "r²SCAN against r²SCAN+rVV10": {"on_each_member's_sign": {"agree": 2, "disagree": 0}, "on_each_pair's_order": {"agree": 1, "disagree": 0}, "mean_difference": 0.015, "mean_absolute_difference_as_percent_of_the_mean_size": 1.2, "mean_absolute_difference_in_changes_between_members_as_percent_of_their_mean_size": 3.6}, "rev-vdW-DF2 against r²SCAN+rVV10": {"on_each_member's_sign": {"agree": 2, "disagree": 0}, "on_each_pair's_order": {"agree": 1, "disagree": 0}, "mean_difference": -0.04, "mean_absolute_difference_as_percent_of_the_mean_size": 3.3, "mean_absolute_difference_in_changes_between_members_as_percent_of_their_mean_size": 0.0}, "PBE0-D3(BJ) against r²SCAN+rVV10": {"on_each_member's_sign": {"agree": 2, "disagree": 0}, "on_each_pair's_order": {"agree": 1, "disagree": 0}, "mean_difference": 0.07, "mean_absolute_difference_as_percent_of_the_mean_size": 5.7, "mean_absolute_difference_in_changes_between_members_as_percent_of_their_mean_size": 14.3}}}, {"quantity": "a typical energy of reaction, in eV", "methods_and_checks": ["Plane-wave PAW DFT in VASP 6.6.1, at Γ, in periodic amorphous cells with no surface, which a learned potential quenched or annealed and DFT relaxed. The learned potential PET-MAD searched the bonds, and r²SCAN+rVV10 repeated a few. The other methods are single points at its structures. A molecule H–Y splits across a bond M–X, to give M–Y and X–H. It reacts, with no second one to help it, and energies have no zero-point term. A top is a path's highest saddle, and its barrier counts from the lowest minimum found before it, inside the film. A lowest value is among the few bonds that DFT repeated, and a typical one is a mean over about three near the potential's median. Energies over the free gas include the strain of making room in a cell of fixed volume, which a surface would spare, and which can outweigh the bonds' own energies in a dense film or for a large molecule. At a metal, Y usually ends among several cations, of which M is only one and needn't be the nearest, so a film's different bonds can give much the same products. In a silicate X may have no second Si, so that the reaction there cuts no bridge between two Si. These reactions missed our thin check against measurements: the lowest energies of reaction were about 1.1 eV (530%) too low, the measured ones lay between our lowest and typical ones, and one of three orders was wrong. In small molecules all four functionals put such tops about 0.2 eV (15%) under CCSD(T)'s, so their agreement doesn't bound the error. A typical value is also unsure by about 0.2 eV (11 to 27%), from the choice of bonds. In films with a metal, a harder search moved values by up to 0.4 eV (about half their size), and a large molecule's typical ones by far more."], "members": [{"member": "B–O", "note": "It's over 3 bonds. M and X stay bonded at 2 of them.", "r²SCAN+rVV10": -0.34, "r²SCAN": -0.18, "rev-vdW-DF2": -0.25, "PBE0-D3(BJ)": -0.18}, {"member": "Si–O", "note": "It's over 3 bonds.", "r²SCAN+rVV10": 0.08, "r²SCAN": 0.24, "rev-vdW-DF2": 0.2, "PBE0-D3(BJ)": 0.27}], "agreement": {"margin": 0.1, "all methods": {"on_each_member's_sign": {"agree": 1, "disagree": 0, "too_close_to_tell": 1}, "on_each_pair's_order": {"agree": 1, "disagree": 0}}, "r²SCAN against r²SCAN+rVV10": {"on_each_member's_sign": {"agree": 1, "disagree": 0, "too_close_to_tell": 1}, "on_each_pair's_order": {"agree": 1, "disagree": 0}, "mean_difference": 0.16, "mean_absolute_difference_as_percent_of_the_mean_size": 76.2, "mean_absolute_difference_in_changes_between_members_as_percent_of_their_mean_size": 0.0}, "rev-vdW-DF2 against r²SCAN+rVV10": {"on_each_member's_sign": {"agree": 1, "disagree": 0, "too_close_to_tell": 1}, "on_each_pair's_order": {"agree": 1, "disagree": 0}, "mean_difference": 0.105, "mean_absolute_difference_as_percent_of_the_mean_size": 50.0, "mean_absolute_difference_in_changes_between_members_as_percent_of_their_mean_size": 7.1}, "PBE0-D3(BJ) against r²SCAN+rVV10": {"on_each_member's_sign": {"agree": 1, "disagree": 0, "too_close_to_tell": 1}, "on_each_pair's_order": {"agree": 1, "disagree": 0}, "mean_difference": 0.175, "mean_absolute_difference_as_percent_of_the_mean_size": 83.3, "mean_absolute_difference_in_changes_between_members_as_percent_of_their_mean_size": 7.1}}}]}